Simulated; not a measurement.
{"formula": "Ba2MnZrTe5", "space_group": "Cmc2_1", "property": "orbital make-up of the electronic states", "method": {"name": "r²SCAN+rVV10, with Löwdin's projections of the states", "program": "our DFT code", "known_error": "In our tests on 61 crystals, our DFT code and VASP agreed within 0.05 eV on a centre and 1 point on a share nine times in ten, but another choice of orbitals often changes a share by 10 to 60% of itself, and typically moves a centre by 0.1 eV, or by 0.3 for an early metal's d and 0.7 for a metal's p."}, "notes": ["Our DFT code projects the states on free atoms' orbitals, made orthogonal by Löwdin's method, and our own script averages over energy, so counts and shares are approximate.", "A shell's centre is the mean energy of the middle 80% of its filled states, over all its element's atoms, and its marks are the means around their 10% and 90% points. Its count includes its share of the bonds, so a formally empty shell has one too.", "Energies are from the valence-band top, and states are counted down to −12 eV, or −17 for Ba 5p, Zr 4d, Te 5s and Te 5p. A shell may have gaps between its marks, so its centre is a mean and needn't be a level. Weight in a distant band can pull a mark far out, and the centre too.", "The shares of the highest filled and the lowest empty state are means over any states that are degenerate with them. Those within 0.3 eV can differ, since a flatter band nearby can outweigh that state.", "The rest of the states lies in shells that aren't named, such as most elements' outer s, or in no orbital, as between the atoms. Most metals' empty p shells aren't projected on, so their neighbours' counts and shares take in part of that weight.", "The empty d shell of Ba is projected on for the shares, and not for the counts.", "The d shell of Ba is wide enough to take in part of the neighbours' states, so its weight in the filled states can be too high.", "These states are calculated without spin–orbit coupling, which would split Ba 5p and Te 5p, and could mix or swap the make-up of the band edges.", "The remaining notes are on the crystal's structure and ground state.", "The ground state's band edges weren't searched for again with spin–orbit coupling, so its gap with that may be too wide. The ground state's two gaps alone don't show whether spin–orbit coupling has inverted the bands.", "Without a U, the gap in r²SCAN+rVV10 of a compound with moments on an open d shell can be several times too narrow.", "With spin–orbit coupling a gap in r²SCAN+rVV10 is usually too narrow, unless the bands are inverted, so it needn't be nearer the real one than the gap without.", "r²SCAN+rVV10 can choose the wrong magnetic order, or give one to a crystal that really has none."], "caution": "The crystal's structure or ground state is in some doubt; see the notes after the results.", "values": {"filled_shells": {"Ba 5p": {"electrons_per_atom": 6.0, "centre_eV": -13.11, "lower_mark_eV": -13.3, "upper_mark_eV": -12.5}, "Mn 3d": {"electrons_per_atom": 5.4, "centre_eV": -2.94, "lower_mark_eV": -3.7, "upper_mark_eV": -1.0}, "Zr 4d": {"electrons_per_atom": 2.7, "centre_eV": null, "lower_mark_eV": null, "upper_mark_eV": -1.1}, "Te 5s": {"electrons_per_atom": 1.8, "centre_eV": -10.46, "lower_mark_eV": -11.4, "upper_mark_eV": -9.1}, "Te 5p": {"electrons_per_atom": 4.9, "centre_eV": -2.03, "lower_mark_eV": -3.7, "upper_mark_eV": -0.6}}, "shares_within_0.3_eV_of_the_valence_band_top_percent": {"Te 5p": 77, "Mn 3d": 11, "Zr 4d": 4, "Ba 5d": 4, "the rest": 3}, "shares_within_0.3_eV_of_the_conduction_band_bottom_percent": {"Zr 4d": 72, "Te 5p": 10, "Ba 5d": 7, "Mn 3d": 2, "Te 5s": 2, "the rest": 8}, "shares_of_the_highest_filled_state_percent": {"Te 5p": 75, "Mn 3d": 12, "Zr 4d": 5, "Ba 5d": 5, "the rest": 2}, "shares_of_the_lowest_empty_state_percent": {"Zr 4d": 68, "Ba 5d": 12, "Te 5p": 7, "Mn 3d": 2, "Te 5s": 2, "the rest": 8}}, "structure": {"cell": {"a": 4.458, "b": 19.893, "c": 13.896}, "sites": [["Ba", "4a", 0, 0.1243, 0], ["Ba", "4a", 0, 0.1151, 0.3728], ["Mn", "4a", 0, 0.4334, 0.1228], ["Zr", "4a", 0, 0.2033, 0.704], ["Te", "4a", 0, 0.057, 0.7318], ["Te", "4a", 0, 0.3024, 0.0565], ["Te", "4a", 0, 0.2897, 0.3422], ["Te", "4a", 0, 0.3475, 0.6891], ["Te", "4a", 0, 0.4998, 0.9579]], "relaxed_in": "r²SCAN+rVV10", "starting_structure": "a calculated one from the Alexandria database"}, "ground_state": {"method": "r²SCAN+rVV10", "program": "our DFT code", "energy_above_hull_meV_per_atom": 32, "magnetic_order": "antiferromagnetic"}, "notes_on_the_results": {"notes": ["Part of Zr 4d lies far down, among the s bands, which pull its lower mark down to −7.0 eV, and can pull its centre too, which comes out at −2.60 eV, so neither is given as a value.", "The highest energy at which Ba 5p holds most of the states is −12.88 eV, and the next band begins 1.30 eV above that.", "The remaining notes are on the crystal's structure and ground state.", "The crystal's relaxation moved far from the starting structure."]}, "run_times": {"this_property": ["Our DFT code, r²SCAN+rVV10 single point with density of states, 2 runs (36 atoms, 36 k-points, 168-point k-mesh for the density of states, spin-polarised): 23 to 26 min each on 16 vCPUs (AMD EPYC).", "Of these, the runs added for the analysis of the shells (methods run: r²SCAN+rVV10) used 6.8 vCPU-hours.", "Of these, the runs added for the analysis of the band edges (methods run: r²SCAN+rVV10) used 6.3 vCPU-hours.", "A calculation may also rest on runs that weren't added for it."]}}